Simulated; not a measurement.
{"formula": "AgPuCl6", "space_group": "R-3", "property": "magnetic ground state among collinear orders", "method": {"name": "r²SCAN+U (U = 1 eV on Pu)", "program": "dft", "known_error": "Our tests don't give its error for the magnetic order of a compound of Np or Pu, and it can choose the wrong order, or give one to a crystal that really has none."}, "notes": ["The moments are spins alone, and a site's is that within a sphere whose radius is about 0.4 of its atom's shortest bond.", "The values with spin–orbit coupling rest on a further run, with no atom moved and the spins started along c. All the others leave it out. A small change in an actinide's spin doesn't show that the coupling matters little.", "The moments on plutonium are the spins alone, without the orbital moment, which opposes the spin and is usually as large or larger. The real moments on plutonium, and their order, may be quite different, or they may vanish."], "caution": "Some of these results are doubtful; see the notes after them.", "values": {"magnetic_order": "antiferromagnetic", "kind_of_order_is_decided_in_this_method": true, "net_moment_μB_per_formula_unit": 0.0, "site_moments_μB": {"Pu": [3.54, -3.54], "Cl": [0.08, -0.08]}, "with_spin_orbit": {"sizes_of_spin_moments_μB": {"Pu": 3.28}}, "without_it_on_the_same_k_points": {"sizes_of_spin_moments_μB": {"Pu": 3.54}}, "list_of_orders": [{"order": "the ground state's order (spins opposed in none of the Pu–Pu pairs at 6.51 Å and all at 7.07 Å)", "energy_meV_per_magnetic_atom": -5.5}, {"order": "spins opposed in 2/3 of the Pu–Pu pairs at 6.51 Å and 1/3 at 7.07 Å", "energy_meV_per_magnetic_atom": -4.4}, {"order": "spins opposed in 2/3 of the Pu–Pu pairs at 6.51 Å and 2/3 at 7.07 Å", "energy_meV_per_magnetic_atom": -3.5}, {"order": "parallel spins", "energy_meV_per_magnetic_atom": 0}]}, "structure": {"cell": {"a": 6.508, "c": 17.973}, "sites": [["Ag", "3a", 0, 0, 0], ["Pu", "3b", 0, 0, 0.5], ["Cl", "18f", 0.0051, 0.3213, 0.5819]], "relaxed_in": "r²SCAN+U (U = 1 eV on Pu)", "starting_structure": "a calculated one from the Open Quantum Materials Database"}, "ground_state": {"method": "r²SCAN+U", "program": "dft", "energy_above_hull_meV_per_atom": 65}, "notes_on_the_results": {"notes": ["By their coarse meshes of k-points, the list's energies can be several meV off.", "Spins are parallel out to 6.51 Å, and opposed in all of the Pu–Pu pairs at 7.07 Å and in all at 9.61 Å. The spins form alternating (001) layers, 6.0 Å apart. With its spins parallel, the net moment is 3.00 μB per formula unit, which counts the spin outside the spheres too.", "This is the lowest state found from four collinear starts. The list's distances and energies, per Pu, are from rougher runs with fewer k-points, on the structure relaxed from parallel spins. With the full k-points, and relaxed only where that promised a gain, this state lies 4.3 meV per Pu below parallel spins. Relaxing this order promised next to no gain, so its structure is the one to which the parallel start relaxed.", "The electrons with a U may settle in several states, and this is the lowest that a search found in this cell."]}}